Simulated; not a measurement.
{"formula": "Eu2CuGe4O12", "space_group": "P-1", "property": "effective masses", "method": {"name": "r²SCAN without spin–orbit coupling or phonons, as the bare bands' conductivity masses, averaged over each edge's carriers at 300 K", "program": "The DFT code and BoltzTraP2 26.3.1"}, "notes": ["A carrier's mass is the harmonic mean over directions.", "The distance to the next band is the least at one k-point, among the states within 0.1 eV of the edge.", "A density-of-states mass is that of one band with both spins which would hold as many carriers.", "Spin–orbit coupling on its heavy atoms can change the masses markedly.", "The moments are held in their order, which a real crystal may have lost at 300 K. Another order, even of nearly the same energy, can halve or double a heavy mass.", "Values are capped at 50 mₑ. A heavier mass is only rough, and the interpolation's noise can make it far too light.", "Coordinates of k are in the reciprocal axes of the conventional cell.", "The remaining notes are on the crystal's structure and ground state.", "r²SCAN puts Eu's filled 4f levels too high, which narrows the gap of a compound of divalent Eu or closes it, and its volume can be 5% too small. It also binds trivalent Eu too weakly, by about 0.6 eV for each Eu atom beyond its usual error, in our test against measurement. r²SCAN binds monovalent Cu in oxides too weakly against divalent Cu and the metal, by about 0.1 eV for each Cu atom in our test against measurement. So it makes Cu₂O unstable against CuO and Cu, though the real one is stable.", "Beside the open 4f shell of trivalent Ce, Eu or Yb, the gap in r²SCAN usually opens at the 4f levels, and was 4 to 8 times too narrow in our tests on five oxides.", "r²SCAN can choose the wrong magnetic order, or give one to a crystal that really has none."], "caution": "Some of these results are doubtful; see the notes after them.", "values": {"electron_mass_mₑ": "over 50", "electron_masses_by_direction_mₑ": {"at 10° from c": 32, "at 7° from the normal to the ac plane": "over 50", "at 5° from a": "over 50"}, "electron_density_of_states_mass_mₑ": 16, "effective_density_of_conduction_states_at_300_K_per_cm3": 1.6e+21, "conduction_bottom_at": "near k = (0.18, 0.19, −0.39)", "distance_to_the_next_conduction_band_of_its_spin_eV": 0.05, "distance_to_the_conduction_bottom_of_the_other_spin_eV": 1.5, "hole_mass_mₑ": 4.3, "hole_masses_by_direction_mₑ": {"at 11° from [1−11]": 2.1, "at 24° from [10−1]": 5.6, "at 17° from b": 22}, "hole_density_of_states_mass_mₑ": 4.6, "effective_density_of_valence_states_at_300_K_per_cm3": 2.5e+20, "valence_top_at": "zone-boundary point k = (0.5, 0, −0.5)", "distance_to_the_next_valence_band_of_its_spin_eV": 0.23, "distance_to_the_valence_top_of_the_other_spin_eV": 0.33}, "structure": {"cell": {"a": 4.922, "b": 7.318, "c": 8.033, "alpha": 66.46, "beta": 86.85, "gamma": 76.83}, "sites": [["Eu", "2i", 0.0466, 0.7698, 0.4529], ["Cu", "1a", 0, 0, 0], ["Ge", "2i", 0.4231, 0.3852, 0.7964], ["Ge", "2i", 0.4588, 0.1727, 0.2153], ["O", "2i", 0.2294, 0.4203, 0.6085], ["O", "2i", 0.2316, 0.069, 0.3812], ["O", "2i", 0.247, 0.7706, 0.1872], ["O", "2i", 0.25, 1.0024, 0.8036], ["O", "2i", 0.2634, 0.3072, 0.0068], ["O", "2i", 0.4186, 0.6526, 0.721]], "relaxed_in": "r²SCAN", "starting_structure": "a calculated one from the Alexandria database"}, "ground_state": {"method": "r²SCAN", "program": "dft", "energy_above_hull_meV_per_atom": 34, "magnetic_order": "ferromagnetic", "kind_of_order_is_decided_in_this_method": false}, "notes_on_the_results": {"notes": ["Electrons, whose edge lies at a point near k = (0.18, 0.19, −0.39): 32.2 mₑ at 10° from c, 120 at 7° from the normal to the ac plane and 270 at 5° from a, with a harmonic mean of 69. Their density-of-states mass, that of one band with both spins which would hold as many carriers as all their valleys do, is 16.2 mₑ. At the edge's own wavevector, the next band of its spin lies 0.15 eV higher. Among the states within 0.1 eV of the edge, that vertical distance falls to about 0.05 eV. The other spin's edge lies about 1.50 eV higher.", "HSE06 puts the conduction bottom at zone-boundary point k = (0.5, 0, −0.5), so the electrons' masses may differ from these.", "The gap of these bands, 0.29 eV, is well under HSE06's, 3.10, but HSE06 can overstate the gaps of such compounds, so either may be the nearer.", "The real crystal may be a metal, without these band edges.", "The remaining notes are on the crystal's structure and ground state.", "Its Eu has a moment of about 6 μB, which marks it as trivalent, or nearly so. The real trivalent ion has no moment in its ground state, since its orbital moment, which is left out here, cancels its spin. r²SCAN also puts its one empty majority-spin 4f level at or just above the Fermi level, which closes any real gap or makes it far too narrow.", "The magnetic order is undecided, since the lowest states are too close to rank with confidence.", "The gap depends on the order: in r²SCAN and on the same k-points, another state, with opposed spins and no net moment, has a gap that is 0.05 eV wider."], "on_the_method": {"known_error": "We have no test on magnets or on bands as narrow as its electrons' and holes', whose masses depend strongly on the functional, and whose real carriers often hop as small polarons."}}, "run_times": {"this_property": ["r²SCAN single point with band energies, 6 runs (19 atoms, 192 k-points, spin-polarised): from 38 s (bands at 1 k-point) to 2.4 min (bands at 320 k-points) on 16 vCPUs (Intel Xeon), summing to 10 min.", "BoltzTraP2, band interpolation and Boltzmann transport (19 atoms, 8 bands, 595 irreducible k-points): 11 s on 4 vCPUs (AMD EPYC).", "Together these used 2.8 vCPU-hours."]}}